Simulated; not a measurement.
{"formula": "MnCr2TaO8", "space_group": "Cmmm", "property": "effective masses", "method": {"name": "r²SCAN+U without spin–orbit coupling or phonons, as the bare bands' conductivity masses, averaged over each edge's carriers at 300 K", "program": "The DFT code and BoltzTraP2 26.3.1"}, "notes": ["A carrier's mass is the harmonic mean over directions.", "The distance to the next band is the least at one k-point, among the states within 0.1 eV of the edge.", "The masses are averaged over magnetic domains.", "The moments are held in their order, which a real crystal may have lost at 300 K. Another order, even of nearly the same energy, can halve or double a heavy mass.", "Values are capped at 50 mₑ. A heavier mass is only rough, and the interpolation's noise can make it far too light.", "These masses can depend strongly on the U, and with the same U two codes differed by a quarter in one of our tests. Real carriers in such a crystal may hop as small polarons, which are left out.", "The remaining notes are on the crystal's structure and ground state.", "In our tests on oxides, the gap in r²SCAN with a U missed measured ones by 0.5 eV on average, and was about as often too wide as too narrow.", "r²SCAN+U can choose the wrong magnetic order, or give one to a crystal that really has none."], "caution": "Some of these results are doubtful; see the notes after them.", "structure": {"cell": {"a": 6.382, "b": 6.441, "c": 5.921}, "sites": [["Mn", "2a", 0, 0, 0], ["Cr", "4l", 0, 0.5, 0.2427], ["Ta", "2d", 0, 0, 0.5], ["O", "4g", 0.3017, 0, 0], ["O", "4h", 0.3087, 0, 0.5], ["O", "8n", 0, 0.1955, 0.2431]], "relaxed_in": "r²SCAN+U (U = 1.7 eV on Mn and 1 eV on Cr)", "starting_structure": "a calculated one from the Alexandria database"}, "values": {"electron_mass_mₑ": 2.7, "electron_masses_by_direction_mₑ": {"along c": 0.91, "along b": 50, "along a": "over 50"}, "electron_density_of_states_mass_mₑ": 6.9, "effective_density_of_conduction_states_at_300_K_per_cm3": 4.6e+20, "distance_to_the_next_conduction_band_of_its_spin_eV": 1.04, "hole_mass_mₑ": 3.0, "hole_masses_by_direction_mₑ": {"along c": 1.8, "along a": 4.3, "along b": 4.8}, "hole_density_of_states_mass_mₑ": 6.3, "effective_density_of_valence_states_at_300_K_per_cm3": 4e+20, "distance_to_the_next_valence_band_of_its_spin_eV": 0.2}, "ground_state": {"method": "r²SCAN+U", "program": "dft", "energy_above_hull_meV_per_atom": 32, "magnetic_order": "antiferromagnetic", "kind_of_order_is_decided_in_this_method": false}, "notes_on_the_results": {"notes": ["Electrons: 0.91 mₑ along c, 49.8 along b and 73 along a, with a harmonic mean of 2.65. Their density-of-states mass, with all bands and valleys, is 6.92 mₑ. At the edge's own wavevector, the next band of its spin lies 1.25 eV higher. Among the states within 0.1 eV of the edge, that vertical distance falls to about 1.04 eV.", "HSE06 puts a band edge in another valley, so the masses may differ from these.", "The gap of these bands, 0.21 eV, is well under HSE06's, 1.02, but HSE06 can overstate the gaps of such compounds, so either may be the nearer.", "The real crystal may be a metal, without these band edges.", "The magnetic cell is twice as large as the crystal's primitive cell. That folds the bands, so the next band can be the same one, brought from another wavevector.", "The remaining notes are on the crystal's structure and ground state.", "The magnetic order is undecided, since the lowest states are too close to rank with confidence.", "The gap depends on the order: in r²SCAN+U and on the same k-points, another state, with a net moment of 2.0 μB per formula unit, has no gap.", "In its magnetic order, a distortion strains the crystal by up to 0.2% and shifts atoms by up to 0.04 Å, which is averaged out in the structure that is given."], "on_the_method": {"known_error": "We have no test on magnets or on bands as narrow as its holes', whose masses depend strongly on the functional and the U, and whose real carriers often hop as small polarons."}}, "run_times": {"this_property": ["r²SCAN+U single point with band energies, 7 runs (24 atoms, 384 k-points, spin-polarised): from 64 s (bands at 1 k-point) to 3.9 min (bands at 320 k-points) on 16 vCPUs, summing to 15 min.", "BoltzTraP2, band interpolation and Boltzmann transport (24 atoms, 8 bands, 703 irreducible k-points): 30 s on 4 vCPUs (Intel Xeon).", "Together these used 4.0 vCPU-hours."]}}